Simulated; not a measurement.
{"material": "amorphous Al₉₃Sr₇ oxynitride with 30% N", "family": "amorphous high-κ oxides", "design": {"base": "Al", "second": "Sr", "second_percent": 7, "third": null, "third_percent": 0, "fourth": null, "fourth_percent": 0, "nitrogen": 30}, "nominal_atomic_percent": {"Al": 40.9, "N": 16.81, "O": 39.22, "Sr": 3.08}, "method": "One cell of this glass, which learned potentials quenched from the melt and DFT then relaxed. One cell's values scatter about the glass's. Springs kept the hot anions from pairing. So fast a quench leaves more disorder than a real glass has, and the composition may really crystallise or unmix. VASP then calculated the cells in r²SCAN+rVV10 at one k-point, without spin. A cell counts as relaxed if no force is over 0.15 eV/Å. A learned potential proposes how the ions follow a strain or a field, and directions in which it slides are pinned. That can leave one cell's modulus a fifth too high. The moduli are Voigt's averages, an upper bound. Neighbours are counted within 1.32 times the cation's usual distance to its three nearest anions, and their means are over the cations. The mean bond length averages each kind of bond's median. The formation energy is from the elements' crystals and molecules, whose runs had their own cutoff and k-meshes, with no correction. The electrons' responses are plain r²SCAN's. The spectrum is of independent electrons on a finer mesh, with the empty bands raised by HSE06's shift. Tauc's line is fitted where α is 30,000 to 200,000 per cm, and no gap is given where it ends well below the cells' lowest transitions. The index is at 633 nm, from ε∞ in a finite field, with that spectrum's dispersion.", "check_against_measurements": {"summary": "Against measurements on dense films and bulk glasses of oxides and oxynitrides, this method's mean error, and its root-mean-square error in a change, were: density 1% low and 5% (45 cases); Young's modulus 18% low and 21% (29 cases); index 1% high and 3% (34 cases); dielectric constant κ 3% low and 37% (76 cases); Tauc gap 13% low and 23% (31 cases, and 1 with no value). Over amorphous materials of all sorts, they were 1% high and 2% for 50 bond lengths, and 1% high and 13% for 53 coordination numbers. No formation energy or thermal conductivity was compared.", "properties": {"density": {"bar": "met", "least_change_taken_as_resolved": "12%"}, "Young's modulus": {"bar": "missed, with an error in a change of 21% (23% among films), against a bar of 11% and 64% for predicting no change", "least_change_taken_as_resolved": "26%"}, "refractive index": {"bar": "missed, with an error in a change of 4.1% among films, against a bar of 3.5% and 19% for predicting no change", "least_change_taken_as_resolved": "7%"}, "dielectric constant κ": {"bar": "missed, with an error in a change of 37% (45% among films), against a bar of 15% and 90% for predicting no change", "least_change_taken_as_resolved": "57%"}, "Tauc gap": {"bar": "missed, with an error in a change of 23%, against a bar of 9% and 39% for predicting no change", "least_change_taken_as_resolved": "26%"}, "mean bond length": {"bar": "missed, with an error in a change of 2.7% among films, against a bar of 2% and 22% for predicting no change", "least_change_taken_as_resolved": "4%"}, "mean coordination number": {"bar": "missed, with an error in a change of 13% (15% among films), against a bar of 10% and 69% for predicting no change", "least_change_taken_as_resolved": "17%"}}}, "atoms_in_the_cell": {"Al": 41, "N": 17, "O": 39, "Sr": 3}, "density_g_per_cm3": 3.318, "youngs_modulus_gpa": 188.68, "mean_coordination": 4.591, "mean_bond_length_angstrom": 1.935, "formation_energy_ev_per_atom": -2.6, "bulk_modulus_gpa": 134.138, "shear_modulus_gpa": 74.544, "failures": [], "structure_from_the_learned_potential": {"cubic_cell_side_angstrom": 10.388, "positions_angstrom": {"Al": [[7.921, 0.717, 0.59], [5.445, 6.282, 5.8], [3.931, 0.735, 6.508], [2.388, 9.151, 1.066], [0.409, 0.849, 5.99], [1.967, 0.695, 8.8], [7.866, 5.485, 10.138], [3.95, 3.64, 6.657], [1.92, 8.439, 6.631], [8.271, 0.303, 8.362], [6.019, 2.908, 1.178], [1.788, 7.692, 9.307], [10.214, 6.246, 7.507], [9.729, 9.436, 2.904], [9.351, 3.35, 0.817], [9.991, 9.132, 10.386], [8.937, 8.614, 6.651], [3.832, 0.6, 2.23], [1.706, 2.974, 1.024], [0.915, 3.415, 8.108], [4.532, 8.24, 3.278], [0.451, 4.255, 5.088], [7.033, 8.059, 9.354], [6.431, 2.475, 8.8], [2.826, 6.174, 4.651], [9.85, 6.058, 2.519], [7.485, 1.002, 6.057], [5.779, 5.198, 8.659], [5.703, 5.945, 2.877], [7.625, 8.334, 1.966], [4.949, 0.003, 9.519], [0.817, 1.62, 3.318], [1.988, 9.439, 4.312], [2.906, 5.646, 7.866], [0.086, 5.735, 10.253], [3.585, 2.633, 9.189], [6.715, 0.676, 3.157], [4.627, 7.191, 9.975], [2.718, 6.005, 1.586], [8.198, 6.906, 4.633], [5.999, 9.162, 5.309]], "N": [[3.859, 6.383, 3.083], [2.994, 7.485, 0.413], [3.8, 0.918, 8.342], [6.691, 0.706, 9.54], [7.802, 2.453, 1.179], [0.103, 4.504, 6.847], [6.378, 6.47, 10.041], [8.976, 5.145, 1.139], [9.008, 7.641, 3.051], [0.402, 10.367, 4.066], [3.805, 5.421, 6.073], [2.726, 3.73, 8.016], [6.687, 5.772, 4.468], [9.099, 0.132, 6.562], [2.31, 10.167, 6.054], [8.023, 10.155, 2.237], [3.108, 9.387, 2.868]], "O": [[5.782, 0.169, 6.325], [5.336, 1.623, 2.335], [2.855, 7.586, 7.818], [3.95, 2.255, 5.597], [0.177, 2.639, 1.966], [5.839, 4.356, 2.142], [8.192, 8.444, 0.291], [1.934, 7.706, 4.984], [2.86, 4.248, 1.252], [5.064, 2.82, 10.112], [0.954, 5.985, 1.608], [9.104, 5.875, 8.896], [1.314, 5.951, 8.767], [6.327, 6.173, 7.293], [0.294, 3.731, 9.961], [4.163, 5.715, 9.089], [2.195, 1.924, 10.115], [0.437, 2.44, 4.87], [3.866, 10.309, 0.604], [0.848, 1.61, 7.699], [9.619, 5.15, 4.067], [0.191, 7.547, 10.104], [0.305, 8.093, 7.307], [1.86, 4.778, 4.244], [2.459, 1.775, 2.515], [7.191, 4.079, 9.256], [9.325, 0.33, 9.843], [7.29, 1.681, 4.482], [5.334, 8.685, 9.301], [5.597, 9.813, 3.708], [7.969, 8.861, 8.127], [0.522, 9.443, 1.516], [6.026, 7.641, 2.304], [5.434, 3.573, 7.658], [4.836, 7.889, 5.152], [7.623, 2.008, 7.501], [1.564, 9.54, 9.571], [7.609, 8.55, 5.301], [9.002, 6.787, 6.224]], "Sr": [[7.974, 4.449, 6.82], [7.888, 3.722, 3.403], [3.82, 3.556, 3.511]]}}, "structure_relaxed_by_dft": {"cubic_cell_side_angstrom": 10.374, "positions_angstrom": {"Al": [[7.913, 0.714, 0.582], [5.433, 6.277, 5.791], [3.928, 0.728, 6.503], [2.384, 9.145, 1.065], [0.394, 0.842, 5.986], [1.96, 0.698, 8.796], [7.854, 5.479, 10.125], [3.945, 3.629, 6.655], [1.916, 8.43, 6.625], [8.253, 0.301, 8.343], [6.017, 2.91, 1.173], [1.783, 7.678, 9.298], [10.195, 6.245, 7.503], [9.712, 9.43, 2.907], [9.345, 3.339, 0.808], [9.98, 9.124, 10.371], [8.916, 8.606, 6.635], [3.839, 0.589, 2.243], [1.718, 2.954, 1.047], [0.912, 3.408, 8.098], [4.517, 8.226, 3.268], [0.45, 4.248, 5.077], [7.021, 8.045, 9.339], [6.427, 2.477, 8.786], [2.814, 6.161, 4.64], [9.846, 6.047, 2.52], [7.482, 1.0, 6.046], [5.775, 5.19, 8.648], [5.699, 5.94, 2.873], [7.623, 8.318, 1.96], [4.942, 0.007, 9.508], [0.813, 1.619, 3.323], [1.977, 9.422, 4.306], [2.896, 5.635, 7.854], [0.086, 5.724, 10.24], [3.576, 2.638, 9.192], [6.699, 0.674, 3.146], [4.619, 7.18, 9.95], [2.722, 5.989, 1.581], [8.19, 6.892, 4.622], [5.983, 9.153, 5.29]], "N": [[3.856, 6.369, 3.079], [2.994, 7.473, 0.415], [3.795, 0.924, 8.337], [6.686, 0.707, 9.522], [7.796, 2.447, 1.167], [0.115, 4.511, 6.836], [6.365, 6.459, 10.029], [8.967, 5.137, 1.14], [9.006, 7.631, 3.046], [0.391, 10.355, 4.081], [3.796, 5.406, 6.06], [2.719, 3.726, 8.012], [6.673, 5.76, 4.462], [9.084, 0.129, 6.555], [2.312, 10.15, 6.041], [8.012, 10.143, 2.233], [3.089, 9.365, 2.861]], "O": [[5.781, 0.17, 6.317], [5.336, 1.627, 2.325], [2.849, 7.568, 7.806], [3.942, 2.249, 5.59], [0.178, 2.635, 1.968], [5.834, 4.357, 2.135], [8.182, 8.438, 0.285], [1.919, 7.687, 4.977], [2.868, 4.236, 1.248], [5.063, 2.828, 10.095], [0.961, 5.972, 1.608], [9.087, 5.876, 8.888], [1.31, 5.941, 8.766], [6.314, 6.175, 7.282], [0.284, 3.729, 9.937], [4.157, 5.707, 9.069], [2.186, 1.918, 10.11], [0.423, 2.436, 4.871], [3.875, 10.295, 0.612], [0.847, 1.604, 7.69], [9.599, 5.149, 4.071], [0.189, 7.536, 10.097], [0.302, 8.083, 7.3], [1.855, 4.767, 4.223], [2.459, 1.765, 2.525], [7.193, 4.077, 9.233], [9.318, 0.332, 9.823], [7.288, 1.67, 4.468], [5.322, 8.675, 9.276], [5.562, 9.813, 3.694], [7.949, 8.847, 8.11], [0.518, 9.445, 1.517], [6.024, 7.636, 2.311], [5.434, 3.572, 7.641], [4.824, 7.875, 5.141], [7.62, 2.003, 7.494], [1.571, 9.525, 9.562], [7.595, 8.542, 5.277], [8.984, 6.784, 6.217]], "Sr": [[7.967, 4.447, 6.81], [7.883, 3.712, 3.403], [3.834, 3.55, 3.515]]}}, "run_times": ["melt and quench on the learned potential PET-MAD-S 1.6 (with VASP's single points, to correct its pressure), 6 runs (98 to 100 atoms): 4,110 to 6,806 s each on 4 vCPUs (AMD EPYC, Intel Xeon).", "r²SCAN+rVV10 relaxation in VASP, 6 runs (98 to 100 atoms): 275 to 511 s each on 16 vCPUs (AMD EPYC, Intel Xeon).", "r²SCAN response to a field in VASP, 4 runs (98 to 100 atoms): 766 to 903 s each on 16 vCPUs (AMD EPYC).", "r²SCAN+rVV10 force constants in VASP, 4 runs (98 to 100 atoms): 467 to 873 s each on 16 vCPUs (AMD EPYC, Intel Xeon).", "r²SCAN+rVV10 elastic constants in VASP, 6 runs (98 to 100 atoms): 464 to 1,446 s each on 16 vCPUs (AMD EPYC, Intel Xeon).", "HSE06 levels in VASP, 4 runs (98 to 100 atoms): 77 to 100 s each on 16 vCPUs (AMD EPYC, Intel Xeon).", "r²SCAN optical spectrum in VASP, 4 runs (98 to 100 atoms): 294 to 561 s each on 16 vCPUs (AMD EPYC, Intel Xeon)."]}